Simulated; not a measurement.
{"formula": "CuNiPtO4", "space_group": "Imma", "property": "altermagnetism and spin splitting", "method": {"name": "r²SCAN+U (U = 3 eV on Cu and 2.4 eV on Ni)", "program": "dft", "known_error": "Its classing of a given order agreed with a second analysis for all 137 antiferromagnets in our tests, so it is as sure as the calculated order and structure."}, "notes": ["These values belong to the calculated collinear order, which may well not be the real one, and another order would have others.", "The values leave out spin–orbit coupling.", "The remaining notes are on the crystal's structure and ground state.", "In our tests on ten oxides and oxychlorides of divalent Cu, the gap in r²SCAN with a U missed measured ones by 0.4 eV on average, and was from 1.0 too narrow to 0.4 too wide.", "r²SCAN+U can choose the wrong magnetic order, or give one to a crystal that really has none.", "Where Cu is beyond divalent, the gap and the moments can be false: r²SCAN with a U gave both to LaCuO₃, whose films are paramagnetic metals (Wang et al., arXiv:2504.07369, 2025)."], "caution": "The crystal's structure or ground state is in some doubt; see the notes after the results.", "structure": {"cell": {"a": 5.859, "b": 5.987, "c": 8.759}, "sites": [["Cu", "4e", 0, 0.25, 0.6479], ["Ni", "4c", 0.25, 0.25, 0.25], ["Pt", "4a", 0, 0, 0], ["O", "8h", 0, 0.0129, 0.2294], ["O", "8i", 0.2318, 0.25, 0.013]], "relaxed_in": "r²SCAN+U (U = 3 eV on Cu and 2.4 eV on Ni)", "starting_structure": "a calculated one from the Alexandria database"}, "values": {"is_altermagnet": false, "largest_spin_moment_within_a_sphere_μB": 1.63, "best_other_order_less_best_altermagnet_meV_per_magnetic_atom": -17}, "ground_state": {"method": "r²SCAN+U", "program": "dft", "energy_above_hull_meV_per_atom": 24, "magnetic_order": "antiferromagnetic", "kind_of_order_is_decided_in_this_method": false}, "notes_on_the_results": {"notes": ["In the calculated order, spins are parallel out to 3.43 Å, and opposed in all of the Cu–Ni pairs at 3.45 Å and in none at 3.78 Å. The real crystal's pattern can be another.", "It isn't an altermagnet, since a translation takes one spin's atoms to the other's, which makes the two spins' bands the same at every k-point. Of the orders that were searched, the best altermagnet lies 17 meV per Cu or Ni atom higher. That compares the best order of each sort on the structure and k-points of the search's rougher runs, and so leaves out what each gains by relaxing.", "The remaining notes are on the crystal's structure and ground state.", "The magnetic order is undecided, since the lowest states are too close to rank with confidence.", "The ground state's band edges weren't searched for again with spin–orbit coupling, so its gap with that may be too wide."]}}